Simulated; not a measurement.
{"formula": "Ra3Bi2FeO9", "space_group": "P-3m1", "property": "relaxed structure and formation energy", "method": {"name": "r²SCAN+U (U = 2.5 eV on Fe)", "program": "dft", "known_error": "On oxides and halides with a U in our tests, it missed measured formation enthalpies by 0.03 eV per atom and volumes by 1% on average."}, "notes": ["DFT took every step of the relaxation. No distortion of lower symmetry was looked for, except any that an order of spins or orbitals brings, so the crystal may be unstable against one.", "The values with spin–orbit coupling rest on a further run, with no atom moved and the spins started along c. All the others leave it out. In our tests on four compounds of Pb, formation energies lay 0.12 eV per atom below measured enthalpies on average without the coupling, and 0.03 below with it.", "The hull is built from a list of measured and predicted phases of these elements, in the same method. Most of those were relaxed by a learned potential and then loosely by DFT, which in a few left the potential's cell as it was.", "The energies of the metals with a U, and of O₂, F₂ and Cl₂, each have a shift that is fitted to measured formation enthalpies.", "The states at the Fermi level are averaged over about 0.1 eV.", "A label such as Ra1 counts that element's sites, in the structure's order.", "The formation energy is relative to bcc Ra, rhombohedral Bi, Fe's fitted energy and O₂'s fitted energy.", "Our list of phases has no other structure of this formula, so none was compared.", "Nearly all the compounds of Ra from which the hull is built are copies of like elements' compounds, so a missing competing phase is likelier than usual.", "Radium has no stable isotope, so this crystal is radioactive.", "A non-collinear magnetic order, of which none was calculated, may be lower.", "r²SCAN+U can choose the wrong magnetic order, or give one to a crystal that really has none."], "caution": "Some of these results are doubtful; see the notes after them.", "structure": {"cell": {"a": 6.015, "c": 7.391}, "sites": [["Ra", "1a", 0, 0, 0], ["Ra", "2d", "1/3", "2/3", 0.3374], ["Bi", "2d", "1/3", "2/3", 0.821], ["Fe", "1b", 0, 0, 0.5], ["O", "3e", 0.5, 0, 0], ["O", "6i", 0.1607, 0.8393, 0.66]], "relaxed_in": "r²SCAN+U (U = 2.5 eV on Fe)", "before_relaxation": {"source": "a guess, made by putting other elements into another crystal's structure, with its cell estimated from like compounds, by learned potentials and a fit to DFT's volumes", "space_group": "P-3m1", "cell": {"a": 6.097, "c": 7.507}, "sites": [["Ra", "1a", 0, 0, 0], ["Ra", "2d", "1/3", "2/3", 0.3399], ["Bi", "2d", "1/3", "2/3", 0.8212], ["Fe", "1b", 0, 0, 0.5], ["O", "3e", 0.5, 0, 0], ["O", "6i", 0.1602, 0.8398, 0.659]]}}, "values": {"formation_energy_eV_per_atom": -2.065, "energy_above_hull_meV_per_atom": 3, "band_gap_eV": 0.0, "states_at_fermi_level_per_eV_per_atom": 0.08, "unenhanced_sommerfeld_coefficient_mJ_per_K2_per_mol_of_atoms": 0.19, "density_g_per_cm3": 9.29, "volume_Å3_per_atom": 15.44, "magnetic_order": "antiferromagnetic", "kind_of_order_is_decided_in_this_method": true, "net_moment_μB_per_formula_unit": 0.0, "formation_energy_with_spin_orbit_eV_per_atom": -2.0, "band_gap_with_spin_orbit_eV": 0.0, "states_at_fermi_level_with_spin_orbit_per_eV_per_atom": 0.08, "dimensions_of_bonding": 3, "is_polar": false, "nearest_neighbours_Å": {"Fe–O": 2.05, "Bi–O": 2.16, "Ra–O": 2.99}, "neighbours": {"Ra1": "12 O (6 at 3.01 and 6 at 3.02 Å) [RaO₁₂ cuboctahedron]", "Ra2": "12 O (3 at 2.99, 6 at 3.01 and 3 at 3.04 Å) [RaO₁₂ cuboctahedron]", "Bi": "6 O (3 at 2.16 and 3 at 2.18 Å) [BiO₆ octahedron]", "Fe": "6 O at 2.05 Å [FeO₆ octahedron]", "O1": "2 Bi at 2.18 Å (180° apart) and 4 Ra (2 at 3.01 and 2 at 3.04 Å)", "O2": "1 Fe at 2.05 Å, 1 Bi at 2.16 Å (Fe–O–Bi 178°) and 4 Ra (1 at 2.99, 2 at 3.01 and 1 at 3.02 Å)"}, "shortest_distances_of_other_pairs_Å": {"Ra–Bi": 3.57, "Ra–Fe": 3.67}, "lowest_mixture_of_other_formulas": [{"formula": "Ra2BiFeO6", "space_group": "Fm-3m", "share_of_atoms": 0.667, "formation_energy_eV_per_atom": -2.087, "structure_is_by_analogy": true}, {"formula": "RaBiO3", "space_group": "R-3", "share_of_atoms": 0.333, "formation_energy_eV_per_atom": -2.029, "structure_is_by_analogy": true}], "energy_above_that_mixture_meV_per_atom": 3}, "notes_on_the_results": {"notes": ["Through its 12 O, Ra1 shares faces with 6 Ra, 6 Bi and 2 Fe, and corners with 12 Ra. Through its 12 O, Ra2 shares faces with 6 Ra, 5 Bi and 3 Fe, and corners with 12 Ra. Through its 6 O, Bi shares faces with 8 Ra, and corners with 3 Bi (Bi–O–Bi 180°) and 3 Fe. Through its 6 O, Fe shares faces with 8 Ra, and corners with 6 Bi.", "The relaxed crystal is itself among the listed phases, one built by analogy with a form of Ba₃Bi₂FeO₉.", "Occupations of the d shells' natural orbitals, out of 1 for each spin, with U = 2.5 eV on Fe: Fe, majority 1.00 × 3, 0.97, 0.96 and minority 0.27, 0.25, 0.11 × 3.", "The electrons with a U may settle in several states, and this is the lowest that a search found in this cell.", "The crystal comes out as a metal with its U, which suits insulators: a U favours moments, and an order of charges or orbitals that would open a gap can be missed."]}, "run_times": {"relaxation_and_ground_state": ["r²SCAN+U single point, 7 runs: from 27 s (15 atoms, 36 k-points, spin-polarised) to 73 s (30 atoms, 12 k-points, spin-polarised, light settings) on 4 vCPUs (Intel Xeon), summing to 5.4 min.", "r²SCAN+U single point, 6 runs (spin-polarised): from 30 s (30 atoms, 72 k-points, light settings) to 2.4 min (30 atoms, 200 k-points) on 16 vCPUs (Intel Xeon), summing to 7.4 min.", "r²SCAN+U search for the lowest filling of the orbitals, 2 runs (spin-polarised, light settings): 33 s (15 atoms, 18 k-points) and 55 s (30 atoms, 8 k-points) on 4 vCPUs (Intel Xeon).", "r²SCAN+U relaxation, 2 runs (spin-polarised): 2.0 min (15 atoms, 144 k-points, 8 steps) and 6.3 min (30 atoms, 72 k-points, 7 steps) on 16 vCPUs (Intel Xeon).", "r²SCAN+U single point with band energies (30 atoms, 200 k-points, bands at 164 k-points, spin-polarised): 5.2 min on 16 vCPUs (Intel Xeon).", "r²SCAN+U single point with density of states (30 atoms, 48 k-points, 384-point k-mesh for the density of states, spin-polarised): 2.0 min on 16 vCPUs (Intel Xeon).", "r²SCAN+U+SOC single point with density of states (30 atoms, 48 k-points, 384-point k-mesh for the density of states): 50 min on 16 vCPUs (Intel Xeon).", "Together these used 20 vCPU-hours."]}}